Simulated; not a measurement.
{"formula": "La8Ge3AsTe4", "space_group": "R-3m", "property": "orbital make-up of the electronic states", "method": {"name": "r²SCAN+rVV10, with Löwdin's projections of the states", "program": "our DFT code", "known_error": "In our tests on 61 crystals, our DFT code and VASP agreed within 0.05 eV on a centre and 1 point on a share nine times in ten, but another choice of orbitals often changes a share by 10 to 60% of itself, and typically moves a centre by 0.1 eV, or by 0.3 for an early metal's d and 0.7 for a metal's p."}, "notes": ["Our DFT code projects the states on free atoms' orbitals, made orthogonal by Löwdin's method, and our own script averages over energy, so counts and shares are approximate.", "A shell's centre is the mean energy of the middle 80% of its filled states, over all its element's atoms, and its marks are the means around their 10% and 90% points. Its count includes its share of the bonds, so a formally empty shell has one too.", "Energies are from the Fermi level, and states are counted down to −12 eV, or −17 for La 5d, Ge 4s, Ge 4p, As 4s, As 4p, Te 5s and Te 5p. A shell may have gaps between its marks, so its centre is a mean and needn't be a level. Weight in a distant band can pull a mark far out, and the centre too.", "Densities of states are of both spins, and are converged to about 5%, except beside narrow peaks and in dips. Those at the Fermi level are averaged over about 0.1 eV, so beside a steep edge they take in its tail.", "The rest of the states lies in shells that aren't named, such as most elements' outer s, or in no orbital, as between the atoms. Most metals' empty p shells aren't projected on, so their neighbours' counts and shares take in part of that weight.", "The d shell of La is wide enough to take in part of the neighbours' states, so its weight in the filled states and at the Fermi level can be too high.", "The f shell of La is empty in the free atom, so its count is mixed in from other states, and its weight in the filled states and at the Fermi level depends much on the projection.", "These states are calculated without spin–orbit coupling, which would split Te 5p."], "values": {"filled_shells": {"La 5d": {"electrons_per_atom": 2.0, "centre_eV": null, "lower_mark_eV": null, "upper_mark_eV": -0.8}, "La 4f": {"electrons_per_atom": 0.1, "centre_eV": -1.75, "lower_mark_eV": -4.7, "upper_mark_eV": -0.6}, "Ge 4s": {"electrons_per_atom": 1.4, "centre_eV": -7.48, "lower_mark_eV": -7.6, "upper_mark_eV": -7.0}, "Ge 4p": {"electrons_per_atom": 3.1, "centre_eV": -1.18, "lower_mark_eV": -2.0, "upper_mark_eV": -0.8}, "As 4s": {"electrons_per_atom": 1.5, "centre_eV": -10.31, "lower_mark_eV": -10.3, "upper_mark_eV": -10.3}, "As 4p": {"electrons_per_atom": 3.8, "centre_eV": -2.31, "lower_mark_eV": -3.2, "upper_mark_eV": -1.9}, "Te 5s": {"electrons_per_atom": 1.6, "centre_eV": -11.63, "lower_mark_eV": -11.8, "upper_mark_eV": -11.5}, "Te 5p": {"electrons_per_atom": 4.5, "centre_eV": -3.37, "lower_mark_eV": -4.1, "upper_mark_eV": -2.3}}, "states_at_the_fermi_level_per_eV_per_atom": 0.2, "mean_states_per_eV_per_atom_in_ranges_from_the_fermi_level": {"−1.5 to 0 eV": 0.71, "−0.3 to 0 eV": 0.16, "0 to 0.3 eV": 0.27, "0 to 1.5 eV": 0.59}, "shares_at_the_fermi_level_percent": {"La 5d": 74, "Ge 4p": 8, "La 4f": 8, "Te 5p": 5, "As 4p": 1, "the rest": 3}, "states_at_the_fermi_level_per_eV_per_atom_of_its_element": {"La 5d": 0.3, "La 4f": 0.032, "Ge 4s": 0.001, "Ge 4p": 0.09, "As 4s": 0.001, "As 4p": 0.033, "Te 5s": 0.001, "Te 5p": 0.04}}, "structure": {"cell": {"a": 8.944, "c": 22.363}, "sites": [["La", "6c", 0, 0, 0.2418], ["La", "18h", 0.1656, 0.8344, 0.092], ["Ge", "9d", 0.5, 0, 0.5], ["As", "3b", 0, 0, 0.5], ["Te", "3a", 0, 0, 0], ["Te", "9e", 0.5, 0, 0]], "relaxed_in": "r²SCAN+rVV10", "starting_structure": "a calculated one from the Alexandria database"}, "ground_state": {"method": "r²SCAN+rVV10", "program": "our DFT code", "energy_above_hull_meV_per_atom": 0, "magnetic_order": "none"}, "notes_on_the_results": {"notes": ["Part of La 5d lies far down, among the s bands, which pull its lower mark down to −7.5 eV, and can pull its centre too, which comes out at −2.42 eV, so neither is given as a value.", "Within 1.5 eV of the Fermi level the density of states, per eV and atom and averaged over about 0.1 eV, is highest (1.75) at −1.05 eV. It stays above half of that from −1.48 to −0.83 eV. Within 1.5 eV of the Fermi level it is lowest (0.061) at −0.45 eV."]}, "run_times": {"this_property": ["Our DFT code, r²SCAN+rVV10 single point with density of states (16 atoms, 5×5×5 k-mesh, 9×9×9 k-mesh for the density of states): 65 s on 16 vCPUs (AMD EPYC)."]}}